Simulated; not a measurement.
{"series": "A free film of a compound in the phase tetragonal (P4₂/nmc) with (101) faces, 6 layers of cations thick, at its crystal's own lattice, bare, doped with 1 × (2 Y for the host's cation and 1 O vacancy) in the cell", "what_changes": "the compound", "about": "These values are gathered from the members' own records, and the series may have further members that aren't given here. A pair of members is compared in the methods that have both. The methods disagree on it if two put it in opposite orders, each by more than any stated margin, and it's otherwise too close to tell if one is within that margin. Signs are counted likewise. A percentage is null where the mean size is within the margin. Agreement between methods doesn't show that they're right.", "quantities": [{"quantity": "the segregation energy from the middle to the top layer, in eV for each atom of the first-named dopant", "methods_and_checks": ["Single points, in VASP unless another code is named, on r²SCAN+rVV10 structures that the learned potential PET-MAD searched, at 0 K with static nuclei. One-shot HSE06 is HSE06's energy and levels on r²SCAN+rVV10's orbitals, without self-consistency. Each member is in the lowest form that was found to keep its phase and its dopants' depth, and their sites in those needn't be alike. r²SCAN+rVV10's segregation energies, against 4 estimated from annealed surfaces (Y in ZrO2 and Al2O3, Ca in MgO and Mg in Al2O3): 143% off on average (our mark is 50%), and 3 are too large in size; 4 of 4 have the right sign. This missed our marks. Their trends across dopants, and the solution energies, are unchecked. A search with twice the effort, from another seed, found a lower form, by over 0.05 eV a cell, in 3 of 35 of the dopants' depths that keep their phase. The largest gain was 1.05 eV a cell, or 70% of their mean solution energy."], "members": [{"member": "HfO2", "note": "Its record lists doubts. With the dopants in the middle, the bonds of a face's layer change by 0.36 Å, though the film passes our mark, so the values that count from it include that rearrangement.", "r²SCAN+rVV10": -0.721, "r²SCAN": -0.683, "PBEsol": -0.595, "LDA": -0.632, "one-shot HSE06": -0.666}, {"member": "ZrO2", "note": "Its record lists doubts.", "r²SCAN+rVV10": -0.543, "r²SCAN": -0.528, "PBEsol": -0.463, "LDA": -0.462, "one-shot HSE06": -0.528}, {"member": "Hf0.5Zr0.5O2", "note": "Its record lists doubts. With the dopants in the middle, the bonds of a face's layer change by 0.37 Å, though the film passes our mark, so the values that count from it include that rearrangement.", "r²SCAN+rVV10": -0.675, "r²SCAN": -0.642, "PBEsol": -0.563, "LDA": -0.588, "one-shot HSE06": -0.64}], "agreement": {"margin": 0.03, "all methods": {"on_each_member's_sign": {"agree": 3, "disagree": 0}, "on_each_pair's_order": {"agree": 2, "disagree": 0, "too_close_to_tell": 1}}, "r²SCAN against r²SCAN+rVV10": {"on_each_member's_sign": {"agree": 3, "disagree": 0}, "on_each_pair's_order": {"agree": 3, "disagree": 0}, "mean_difference": 0.0287, "mean_absolute_difference_as_percent_of_the_mean_size": 4.4, "mean_absolute_difference_in_changes_between_members_as_percent_of_their_mean_size": 12.9}, "PBEsol against r²SCAN+rVV10": {"on_each_member's_sign": {"agree": 3, "disagree": 0}, "on_each_pair's_order": {"agree": 3, "disagree": 0}, "mean_difference": 0.106, "mean_absolute_difference_as_percent_of_the_mean_size": 16.4, "mean_absolute_difference_in_changes_between_members_as_percent_of_their_mean_size": 25.8}, "LDA against r²SCAN+rVV10": {"on_each_member's_sign": {"agree": 3, "disagree": 0}, "on_each_pair's_order": {"agree": 3, "disagree": 0}, "mean_difference": 0.0857, "mean_absolute_difference_as_percent_of_the_mean_size": 13.3, "mean_absolute_difference_in_changes_between_members_as_percent_of_their_mean_size": 4.5}, "one-shot HSE06 against r²SCAN+rVV10": {"on_each_member's_sign": {"agree": 3, "disagree": 0}, "on_each_pair's_order": {"agree": 2, "disagree": 0, "too_close_to_tell": 1}, "mean_difference": 0.035, "mean_absolute_difference_as_percent_of_the_mean_size": 5.4, "mean_absolute_difference_in_changes_between_members_as_percent_of_their_mean_size": 22.5}}}, {"quantity": "the segregation energy from the middle to the second layer, in eV for each atom of the first-named dopant", "methods_and_checks": ["Single points, in VASP unless another code is named, on r²SCAN+rVV10 structures that the learned potential PET-MAD searched, at 0 K with static nuclei. One-shot HSE06 is HSE06's energy and levels on r²SCAN+rVV10's orbitals, without self-consistency. Each member is in the lowest form that was found to keep its phase and its dopants' depth, and their sites in those needn't be alike. r²SCAN+rVV10's segregation energies, against 4 estimated from annealed surfaces (Y in ZrO2 and Al2O3, Ca in MgO and Mg in Al2O3): 143% off on average (our mark is 50%), and 3 are too large in size; 4 of 4 have the right sign. This missed our marks. Their trends across dopants, and the solution energies, are unchecked. A search with twice the effort, from another seed, found a lower form, by over 0.05 eV a cell, in 3 of 35 of the dopants' depths that keep their phase. The largest gain was 1.05 eV a cell, or 70% of their mean solution energy."], "members": [{"member": "HfO2", "note": "Its record lists doubts. With the dopants in the middle, the bonds of a face's layer change by 0.36 Å, though the film passes our mark, so the values that count from it include that rearrangement.", "r²SCAN+rVV10": -0.492, "r²SCAN": -0.49, "PBEsol": -0.469, "LDA": -0.484, "one-shot HSE06": -0.501}, {"member": "ZrO2", "note": "Its record lists doubts.", "r²SCAN+rVV10": -0.441, "r²SCAN": -0.44, "PBEsol": -0.404, "LDA": -0.405, "one-shot HSE06": -0.437}, {"member": "Hf0.5Zr0.5O2", "note": "Its record lists doubts. With the dopants in the middle, the bonds of a face's layer change by 0.37 Å, though the film passes our mark, so the values that count from it include that rearrangement.", "r²SCAN+rVV10": -0.509, "r²SCAN": -0.508, "PBEsol": -0.478, "LDA": -0.489, "one-shot HSE06": -0.515}], "agreement": {"margin": 0.03, "all methods": {"on_each_member's_sign": {"agree": 3, "disagree": 0}, "on_each_pair's_order": {"agree": 2, "disagree": 0, "too_close_to_tell": 1}}, "r²SCAN against r²SCAN+rVV10": {"on_each_member's_sign": {"agree": 3, "disagree": 0}, "on_each_pair's_order": {"agree": 2, "disagree": 0, "too_close_to_tell": 1}, "mean_difference": 0.00133, "mean_absolute_difference_as_percent_of_the_mean_size": 0.3, "mean_absolute_difference_in_changes_between_members_as_percent_of_their_mean_size": 1.5}, "PBEsol against r²SCAN+rVV10": {"on_each_member's_sign": {"agree": 3, "disagree": 0}, "on_each_pair's_order": {"agree": 2, "disagree": 0, "too_close_to_tell": 1}, "mean_difference": 0.0303, "mean_absolute_difference_as_percent_of_the_mean_size": 6.3, "mean_absolute_difference_in_changes_between_members_as_percent_of_their_mean_size": 20.6}, "LDA against r²SCAN+rVV10": {"on_each_member's_sign": {"agree": 3, "disagree": 0}, "on_each_pair's_order": {"agree": 2, "disagree": 0, "too_close_to_tell": 1}, "mean_difference": 0.0213, "mean_absolute_difference_as_percent_of_the_mean_size": 4.4, "mean_absolute_difference_in_changes_between_members_as_percent_of_their_mean_size": 41.2}, "one-shot HSE06 against r²SCAN+rVV10": {"on_each_member's_sign": {"agree": 3, "disagree": 0}, "on_each_pair's_order": {"agree": 2, "disagree": 0, "too_close_to_tell": 1}, "mean_difference": -0.00367, "mean_absolute_difference_as_percent_of_the_mean_size": 1.3, "mean_absolute_difference_in_changes_between_members_as_percent_of_their_mean_size": 19.1}}}, {"quantity": "the segregation energy from the second to the top layer, in eV for each atom of the first-named dopant", "methods_and_checks": ["Single points, in VASP unless another code is named, on r²SCAN+rVV10 structures that the learned potential PET-MAD searched, at 0 K with static nuclei. One-shot HSE06 is HSE06's energy and levels on r²SCAN+rVV10's orbitals, without self-consistency. Each member is in the lowest form that was found to keep its phase and its dopants' depth, and their sites in those needn't be alike. r²SCAN+rVV10's segregation energies, against 4 estimated from annealed surfaces (Y in ZrO2 and Al2O3, Ca in MgO and Mg in Al2O3): 143% off on average (our mark is 50%), and 3 are too large in size; 4 of 4 have the right sign. This missed our marks. Their trends across dopants, and the solution energies, are unchecked. A search with twice the effort, from another seed, found a lower form, by over 0.05 eV a cell, in 3 of 35 of the dopants' depths that keep their phase. The largest gain was 1.05 eV a cell, or 70% of their mean solution energy."], "members": [{"member": "HfO2", "note": "Its record lists doubts. With the dopants in the middle, the bonds of a face's layer change by 0.36 Å, though the film passes our mark, so the values that count from it include that rearrangement.", "r²SCAN+rVV10": -0.229, "r²SCAN": -0.193, "PBEsol": -0.126, "LDA": -0.148, "one-shot HSE06": -0.165}, {"member": "ZrO2", "note": "Its record lists doubts.", "r²SCAN+rVV10": -0.102, "r²SCAN": -0.088, "PBEsol": -0.06, "LDA": -0.057, "one-shot HSE06": -0.091}, {"member": "Hf0.5Zr0.5O2", "note": "Its record lists doubts. With the dopants in the middle, the bonds of a face's layer change by 0.37 Å, though the film passes our mark, so the values that count from it include that rearrangement.", "r²SCAN+rVV10": -0.166, "r²SCAN": -0.135, "PBEsol": -0.085, "LDA": -0.099, "one-shot HSE06": -0.125}], "agreement": {"margin": 0.03, "all methods": {"on_each_member's_sign": {"agree": 3, "disagree": 0}, "on_each_pair's_order": {"agree": 2, "disagree": 0, "too_close_to_tell": 1}}, "r²SCAN against r²SCAN+rVV10": {"on_each_member's_sign": {"agree": 3, "disagree": 0}, "on_each_pair's_order": {"agree": 3, "disagree": 0}, "mean_difference": 0.027, "mean_absolute_difference_as_percent_of_the_mean_size": 16.3, "mean_absolute_difference_in_changes_between_members_as_percent_of_their_mean_size": 17.3}, "PBEsol against r²SCAN+rVV10": {"on_each_member's_sign": {"agree": 3, "disagree": 0}, "on_each_pair's_order": {"agree": 2, "disagree": 0, "too_close_to_tell": 1}, "mean_difference": 0.0753, "mean_absolute_difference_as_percent_of_the_mean_size": 45.5, "mean_absolute_difference_in_changes_between_members_as_percent_of_their_mean_size": 48.0}, "LDA against r²SCAN+rVV10": {"on_each_member's_sign": {"agree": 3, "disagree": 0}, "on_each_pair's_order": {"agree": 3, "disagree": 0}, "mean_difference": 0.0643, "mean_absolute_difference_as_percent_of_the_mean_size": 38.8, "mean_absolute_difference_in_changes_between_members_as_percent_of_their_mean_size": 28.3}, "one-shot HSE06 against r²SCAN+rVV10": {"on_each_member's_sign": {"agree": 3, "disagree": 0}, "on_each_pair's_order": {"agree": 3, "disagree": 0}, "mean_difference": 0.0387, "mean_absolute_difference_as_percent_of_the_mean_size": 23.3, "mean_absolute_difference_in_changes_between_members_as_percent_of_their_mean_size": 41.7}}}, {"quantity": "the solution energy in the middle, against the dopants' and the host's own compounds, in eV for each atom of the first-named dopant", "methods_and_checks": ["Single points, in VASP unless another code is named, on r²SCAN+rVV10 structures that the learned potential PET-MAD searched, at 0 K with static nuclei. One-shot HSE06 is HSE06's energy and levels on r²SCAN+rVV10's orbitals, without self-consistency. Each member is in the lowest form that was found to keep its phase and its dopants' depth, and their sites in those needn't be alike. r²SCAN+rVV10's segregation energies, against 4 estimated from annealed surfaces (Y in ZrO2 and Al2O3, Ca in MgO and Mg in Al2O3): 143% off on average (our mark is 50%), and 3 are too large in size; 4 of 4 have the right sign. This missed our marks. Their trends across dopants, and the solution energies, are unchecked. A search with twice the effort, from another seed, found a lower form, by over 0.05 eV a cell, in 3 of 35 of the dopants' depths that keep their phase. The largest gain was 1.05 eV a cell, or 70% of their mean solution energy."], "members": [{"member": "HfO2", "note": "Its record lists doubts. With the dopants in the middle, the bonds of a face's layer change by 0.36 Å, though the film passes our mark, so the values that count from it include that rearrangement.", "r²SCAN+rVV10": -0.174, "r²SCAN": -0.202, "PBEsol": -0.202, "LDA": -0.208, "one-shot HSE06": -0.229}, {"member": "ZrO2", "note": "Its record lists doubts.", "r²SCAN+rVV10": -0.106, "r²SCAN": -0.124, "PBEsol": -0.169, "LDA": -0.178, "one-shot HSE06": -0.179}, {"member": "Hf0.5Zr0.5O2", "note": "Its record lists doubts. With the dopants in the middle, the bonds of a face's layer change by 0.37 Å, though the film passes our mark, so the values that count from it include that rearrangement.", "r²SCAN+rVV10": -0.191, "r²SCAN": -0.21, "PBEsol": -0.216, "LDA": -0.233, "one-shot HSE06": -0.228}], "agreement": {"margin": 0.03, "all methods": {"on_each_member's_sign": {"agree": 3, "disagree": 0}, "on_each_pair's_order": {"agree": 1, "disagree": 0, "too_close_to_tell": 2}}, "r²SCAN against r²SCAN+rVV10": {"on_each_member's_sign": {"agree": 3, "disagree": 0}, "on_each_pair's_order": {"agree": 2, "disagree": 0, "too_close_to_tell": 1}, "mean_difference": -0.0217, "mean_absolute_difference_as_percent_of_the_mean_size": 13.8, "mean_absolute_difference_in_changes_between_members_as_percent_of_their_mean_size": 11.8}, "PBEsol against r²SCAN+rVV10": {"on_each_member's_sign": {"agree": 3, "disagree": 0}, "on_each_pair's_order": {"agree": 2, "disagree": 0, "too_close_to_tell": 1}, "mean_difference": -0.0387, "mean_absolute_difference_as_percent_of_the_mean_size": 24.6, "mean_absolute_difference_in_changes_between_members_as_percent_of_their_mean_size": 44.7}, "LDA against r²SCAN+rVV10": {"on_each_member's_sign": {"agree": 3, "disagree": 0}, "on_each_pair's_order": {"agree": 1, "disagree": 0, "too_close_to_tell": 2}, "mean_difference": -0.0493, "mean_absolute_difference_as_percent_of_the_mean_size": 31.4, "mean_absolute_difference_in_changes_between_members_as_percent_of_their_mean_size": 44.7}, "one-shot HSE06 against r²SCAN+rVV10": {"on_each_member's_sign": {"agree": 3, "disagree": 0}, "on_each_pair's_order": {"agree": 2, "disagree": 0, "too_close_to_tell": 1}, "mean_difference": -0.055, "mean_absolute_difference_as_percent_of_the_mean_size": 35.0, "mean_absolute_difference_in_changes_between_members_as_percent_of_their_mean_size": 42.4}}}, {"quantity": "the solution energy in the top layer, against the dopants' and the host's own compounds, in eV for each atom of the first-named dopant", "methods_and_checks": ["Single points, in VASP unless another code is named, on r²SCAN+rVV10 structures that the learned potential PET-MAD searched, at 0 K with static nuclei. One-shot HSE06 is HSE06's energy and levels on r²SCAN+rVV10's orbitals, without self-consistency. Each member is in the lowest form that was found to keep its phase and its dopants' depth, and their sites in those needn't be alike. r²SCAN+rVV10's segregation energies, against 4 estimated from annealed surfaces (Y in ZrO2 and Al2O3, Ca in MgO and Mg in Al2O3): 143% off on average (our mark is 50%), and 3 are too large in size; 4 of 4 have the right sign. This missed our marks. Their trends across dopants, and the solution energies, are unchecked. A search with twice the effort, from another seed, found a lower form, by over 0.05 eV a cell, in 3 of 35 of the dopants' depths that keep their phase. The largest gain was 1.05 eV a cell, or 70% of their mean solution energy."], "members": [{"member": "HfO2", "note": "Its record lists doubts. With the dopants in the middle, the bonds of a face's layer change by 0.36 Å, though the film passes our mark, so the values that count from it include that rearrangement.", "r²SCAN+rVV10": -0.895, "r²SCAN": -0.885, "PBEsol": -0.797, "LDA": -0.84, "one-shot HSE06": -0.895}, {"member": "ZrO2", "note": "Its record lists doubts.", "r²SCAN+rVV10": -0.649, "r²SCAN": -0.652, "PBEsol": -0.632, "LDA": -0.64, "one-shot HSE06": -0.707}, {"member": "Hf0.5Zr0.5O2", "note": "Its record lists doubts. With the dopants in the middle, the bonds of a face's layer change by 0.37 Å, though the film passes our mark, so the values that count from it include that rearrangement.", "r²SCAN+rVV10": -0.866, "r²SCAN": -0.852, "PBEsol": -0.78, "LDA": -0.821, "one-shot HSE06": -0.869}], "agreement": {"margin": 0.03, "all methods": {"on_each_member's_sign": {"agree": 3, "disagree": 0}, "on_each_pair's_order": {"agree": 2, "disagree": 0, "too_close_to_tell": 1}}, "r²SCAN against r²SCAN+rVV10": {"on_each_member's_sign": {"agree": 3, "disagree": 0}, "on_each_pair's_order": {"agree": 2, "disagree": 0, "too_close_to_tell": 1}, "mean_difference": 0.007, "mean_absolute_difference_as_percent_of_the_mean_size": 1.1, "mean_absolute_difference_in_changes_between_members_as_percent_of_their_mean_size": 6.9}, "PBEsol against r²SCAN+rVV10": {"on_each_member's_sign": {"agree": 3, "disagree": 0}, "on_each_pair's_order": {"agree": 2, "disagree": 0, "too_close_to_tell": 1}, "mean_difference": 0.067, "mean_absolute_difference_as_percent_of_the_mean_size": 8.3, "mean_absolute_difference_in_changes_between_members_as_percent_of_their_mean_size": 32.9}, "LDA against r²SCAN+rVV10": {"on_each_member's_sign": {"agree": 3, "disagree": 0}, "on_each_pair's_order": {"agree": 2, "disagree": 0, "too_close_to_tell": 1}, "mean_difference": 0.0363, "mean_absolute_difference_as_percent_of_the_mean_size": 4.5, "mean_absolute_difference_in_changes_between_members_as_percent_of_their_mean_size": 18.7}, "one-shot HSE06 against r²SCAN+rVV10": {"on_each_member's_sign": {"agree": 3, "disagree": 0}, "on_each_pair's_order": {"agree": 2, "disagree": 0, "too_close_to_tell": 1}, "mean_difference": -0.0203, "mean_absolute_difference_as_percent_of_the_mean_size": 2.5, "mean_absolute_difference_in_changes_between_members_as_percent_of_their_mean_size": 23.6}}}, {"quantity": "the change in the top's vacuum level over the bottom's, with the dopants in the top layer, in eV", "methods_and_checks": ["Single points, in VASP unless another code is named, on r²SCAN+rVV10 structures that the learned potential PET-MAD searched, at 0 K with static nuclei. One-shot HSE06 is HSE06's energy and levels on r²SCAN+rVV10's orbitals, without self-consistency. Each member is in the lowest form that was found to keep its phase and its dopants' depth, and their sites in those needn't be alike. It hasn't been checked against measurements. A search with twice the effort, from another seed, found a lower form, by over 0.05 eV a cell, in 3 of 35 of the dopants' depths that keep their phase. The largest gain was 1.05 eV a cell, or 70% of their mean solution energy. A doped film often has several nearly tied forms, and which is lowest can change the vacuum's step by 1 eV, or as much as its whole size."], "members": [{"member": "HfO2", "note": "Its record lists doubts. With the dopants in the middle, the bonds of a face's layer change by 0.36 Å, though the film passes our mark, so the values that count from it include that rearrangement.", "r²SCAN+rVV10": -0.11, "r²SCAN": -0.11, "PBEsol": -0.14, "LDA": -0.16}, {"member": "ZrO2", "note": "Its record lists doubts.", "r²SCAN+rVV10": -0.49, "r²SCAN": -0.49, "PBEsol": -0.49, "LDA": -0.49}, {"member": "Hf0.5Zr0.5O2", "note": "Its record lists doubts. With the dopants in the middle, the bonds of a face's layer change by 0.37 Å, though the film passes our mark, so the values that count from it include that rearrangement.", "r²SCAN+rVV10": -0.12, "r²SCAN": -0.12, "PBEsol": -0.15, "LDA": -0.16}], "agreement": {"margin": 0.05, "all methods": {"on_each_member's_sign": {"agree": 3, "disagree": 0}, "on_each_pair's_order": {"agree": 2, "disagree": 0, "too_close_to_tell": 1}}, "r²SCAN against r²SCAN+rVV10": {"on_each_member's_sign": {"agree": 3, "disagree": 0}, "on_each_pair's_order": {"agree": 2, "disagree": 0, "too_close_to_tell": 1}, "mean_difference": 0.0, "mean_absolute_difference_as_percent_of_the_mean_size": 0.0, "mean_absolute_difference_in_changes_between_members_as_percent_of_their_mean_size": 0.0}, "PBEsol against r²SCAN+rVV10": {"on_each_member's_sign": {"agree": 3, "disagree": 0}, "on_each_pair's_order": {"agree": 2, "disagree": 0, "too_close_to_tell": 1}, "mean_difference": -0.02, "mean_absolute_difference_as_percent_of_the_mean_size": 8.3, "mean_absolute_difference_in_changes_between_members_as_percent_of_their_mean_size": 7.9}, "LDA against r²SCAN+rVV10": {"on_each_member's_sign": {"agree": 3, "disagree": 0}, "on_each_pair's_order": {"agree": 2, "disagree": 0, "too_close_to_tell": 1}, "mean_difference": -0.03, "mean_absolute_difference_as_percent_of_the_mean_size": 12.5, "mean_absolute_difference_in_changes_between_members_as_percent_of_their_mean_size": 13.2}}}]}